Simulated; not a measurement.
{"formula": "Ag2SiTe2Se", "space_group": "Cmc2_1", "property": "electric field gradients and quadrupole couplings", "method": {"name": "r²SCAN+rVV10", "program": "dft", "known_error": "In our tests on 74 crystals, 83 quadrupole couplings of various elements lay typically 10% from the measured ones, and within 25% four times in five, though small ones can be far off."}, "notes": ["The gradients are for atoms at rest. Vzz is the tensor's principal value of largest size.", "Spin–orbit coupling is left out, which can move the gradients at and beside Te. In our tests it moved some heavy elements' by next to nothing, and Bi's in Bi₂Se₃ by over half.", "The remaining notes are on the crystal's structure and ground state.", "r²SCAN+rVV10 puts Cu's and Ag's filled d levels too high, so such a compound's gap is typically 0.6 to 1.1 eV too narrow, and can close."], "structure": {"cell": {"a": 13.035, "b": 7.463, "c": 6.873}, "sites": [["Ag", "8b", 0.1475, 0.1585, 0], ["Si", "4a", 0, 0.355, 0.4885], ["Te", "8b", 0.1591, 0.1973, 0.3965], ["Se", "4a", 0, 0.3593, 0.8442]], "relaxed_in": "r²SCAN+rVV10", "starting_structure": "a calculated one from the Alexandria database"}, "values": {"sites": {"Ag": {"Vzz_1e21_V_per_m2": -3.7, "asymmetry": 0.73, "Vzz_axis": "at 81° to its shortest bond (to Se)"}, "Si": {"Vzz_1e21_V_per_m2": -3.31, "asymmetry": 0.79}, "Te": {"Vzz_1e21_V_per_m2": 44.0, "asymmetry": 0.07}, "Se": {"Vzz_1e21_V_per_m2": -29.4, "asymmetry": 0.67}}}, "ground_state": {"method": "r²SCAN+rVV10", "program": "dft", "energy_above_hull_meV_per_atom": 69, "magnetic_order": "none"}, "notes_on_the_results": {"notes": ["By Löwdin's projections, Ag's d orbitals hold 9.90 electrons, and dxy + dx²−y² − (dxz + dyz)/2 − dz² is 0.00, with z along the axis of Vzz. These counts move charge from anions to cations, so they compare only between sites with like neighbours, and to about 0.03 electron. A positive imbalance makes Vzz more positive, but uneven p orbitals, which aren't counted, often outweigh it."]}, "run_times": {"this_property": ["r²SCAN+rVV10 single point with electric field gradients (12 atoms, 120 k-points): 38 s on 4 vCPUs (AMD EPYC).", "r²SCAN+rVV10 single point (12 atoms, 120 k-points): 49 s on 4 vCPUs (AMD EPYC).", "Together these used 5.8 vCPU-minutes."]}}